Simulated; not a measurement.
{"formula": "HfTiGe2Sb2", "space_group": "P4mm", "property": "orbital make-up of the electronic states", "method": {"name": "r²SCAN, with Löwdin's projections of the states", "program": "our DFT code", "known_error": "In our tests on 61 crystals, our DFT code and VASP agreed within 0.05 eV on a centre and 1 point on a share nine times in ten, but another choice of orbitals often changes a share by 10 to 60% of itself, and typically moves a centre by 0.1 eV, or by 0.3 for an early metal's d and 0.7 for a metal's p."}, "notes": ["Our DFT code projects the states on free atoms' orbitals, made orthogonal by Löwdin's method, and our own script averages over energy, so counts and shares are approximate.", "A shell's centre is the mean energy of the middle 80% of its filled states, over all its element's atoms, and its marks are the means around their 10% and 90% points. Its count includes its share of the bonds, so a formally empty shell has one too.", "Energies are from the Fermi level, and states are counted down to −17 eV. A shell may have gaps between its marks, so its centre is a mean and needn't be a level. Weight in a distant band can pull a mark far out, and the centre too.", "Densities of states are of both spins, and are converged to about 5%, except beside narrow peaks and in dips. Those at the Fermi level are averaged over about 0.1 eV, so beside a steep edge they take in its tail.", "The rest of the states lies in shells that aren't named, such as most elements' outer s, or in no orbital, as between the atoms. Most metals' empty p shells aren't projected on, so their neighbours' counts and shares take in part of that weight.", "These states are calculated without spin–orbit coupling, which would split Hf 5d and Sb 5p."], "structure": {"cell": {"a": 3.751, "c": 8.426}, "sites": [["Hf", "1a", 0, 0, 0], ["Ti", "1b", 0.5, 0.5, 0.4952], ["Ge", "2c", 0.5, 0, 0.2553], ["Sb", "1a", 0, 0, 0.6251], ["Sb", "1b", 0.5, 0.5, 0.8527]], "relaxed_in": "r²SCAN", "starting_structure": "a calculated one from the Open Quantum Materials Database"}, "values": {"filled_shells": {"Hf 5d": {"electrons_per_atom": 3.2, "centre_eV": -2.4, "lower_mark_eV": -7.9, "upper_mark_eV": -0.5}, "Ti 3d": {"electrons_per_atom": 3.0, "centre_eV": -1.55, "lower_mark_eV": -5.4, "upper_mark_eV": -0.3}, "Ge 4s": {"electrons_per_atom": 1.4, "centre_eV": -8.55, "lower_mark_eV": -11.7, "upper_mark_eV": -3.7}, "Ge 4p": {"electrons_per_atom": 2.8, "centre_eV": -3.38, "lower_mark_eV": null, "upper_mark_eV": -1.0}, "Sb 5s": {"electrons_per_atom": 1.6, "centre_eV": -9.31, "lower_mark_eV": -11.4, "upper_mark_eV": -5.2}, "Sb 5p": {"electrons_per_atom": 3.4, "centre_eV": -2.93, "lower_mark_eV": -6.4, "upper_mark_eV": -0.9}}, "states_at_the_fermi_level_per_eV_per_atom": 0.36, "mean_states_per_eV_per_atom_in_ranges_from_the_fermi_level": {"−1.5 to 0 eV": 0.71, "−0.3 to 0 eV": 0.43, "0 to 0.3 eV": 0.32, "0 to 1.5 eV": 0.33}, "shares_at_the_fermi_level_percent": {"Ti 3d": 36, "Hf 5d": 25, "Sb 5p": 20, "Ge 4p": 13, "Ge 4s": 2, "Sb 5s": 1, "the rest": 3}, "states_at_the_fermi_level_per_eV_per_atom_of_its_element": {"Hf 5d": 0.54, "Ti 3d": 0.77, "Ge 4s": 0.018, "Ge 4p": 0.14, "Sb 5s": 0.011, "Sb 5p": 0.22}}, "ground_state": {"method": "r²SCAN", "program": "our DFT code", "energy_above_hull_meV_per_atom": 17, "magnetic_order": "none"}, "notes_on_the_results": {"notes": ["Part of Ge 4p lies far down, among the s bands, which pull its lower mark down to −9.0 eV, so that isn't given as a value.", "Within 1.5 eV of the Fermi level the density of states, per eV and atom and averaged over about 0.1 eV, is highest (1.15) at −1.45 eV. It stays above half of that from −2.53 to −0.63 eV, which reaches beyond those 1.5 eV. Within 1.5 eV of the Fermi level it is lowest (0.28) at +0.60 eV."]}, "run_times": {"this_property": ["Our DFT code, r²SCAN single point with density of states (6 atoms, 500 k-points, 2,592-point k-mesh for the density of states): 72 s on 4 vCPUs (AMD EPYC)."]}}